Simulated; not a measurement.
{"formula": "Nb2V3Mo", "space_group": "R-3m", "property": "relaxed structure and formation energy", "method": {"name": "r²SCAN", "program": "dft", "known_error": "On alloys and other crystals with few anions or none in our tests, it missed measured formation enthalpies by 0.05 eV per atom and volumes by 1.5% on average. Its competing phases and elements may have used any of our builds. Put on one zero, their energies agreed within 0.13 meV per atom in nine of ten, but about one magnetic run in fifty ended in another state."}, "notes": ["A learned potential took the relaxation's first steps, and DFT finished it. No distortion of lower symmetry was looked for, except any that an order of spins or orbitals brings, so the crystal may be unstable against one.", "The hull is built from a list of measured and predicted phases of these elements, in the same method. Most of those were relaxed by a learned potential and then loosely by DFT, which in a few left the potential's cell as it was.", "In our tests the cohesive energies of 22 transition metals missed by 0.4 eV per atom on average, and a compound carries its elements' errors in proportion.", "The states at the Fermi level are averaged over about 0.1 eV.", "The formation energy is relative to bcc Nb, bcc V and bcc Mo.", "Our list of phases has no other structure of this formula, so none was compared."], "structure": {"cell": {"a": 5.123, "c": 12.352}, "sites": [["Nb", "6c", 0, 0, 0.3756], ["V", "9d", 0.5, 0, 0.5], ["Mo", "3a", 0, 0, 0]], "relaxed_in": "r²SCAN", "before_relaxation": {"source": "a calculated one from the Alexandria database", "space_group": "R-3m", "cell": {"a": 5.138, "c": 12.456}, "sites": [["Nb", "6c", 0, 0, 0.3756], ["V", "9d", 0.5, 0, 0.5], ["Mo", "3a", 0, 0, 0]]}}, "values": {"formation_energy_eV_per_atom": -0.1, "energy_above_hull_meV_per_atom": 0, "cohesive_energy_eV_per_atom": 5.52, "band_gap_eV": 0.0, "states_at_fermi_level_per_eV_per_atom": 0.5, "unenhanced_sommerfeld_coefficient_mJ_per_K2_per_mol_of_atoms": 1.18, "density_g_per_cm3": 7.71, "volume_Å3_per_atom": 15.6, "magnetic_order": "none", "dimensions_of_bonding": 3, "is_polar": false, "nearest_neighbours_Å": {"V–Mo": 2.53, "Nb–V": 2.97}, "neighbours": {"Nb": "9 V (3 at 2.97 and 6 at 2.99 Å), 3 Mo at 3.00 Å and 4 Nb (1 at 3.07 and 3 at 3.14 Å)", "V": "2 Mo at 2.53 Å, 4 V at 2.56 Å and 6 Nb (2 at 2.97 and 4 at 2.99 Å) [icosahedron]", "Mo": "6 V at 2.53 Å and 6 Nb at 3.00 Å [icosahedron]"}, "lowest_mixture_of_other_formulas": [{"formula": "NbV2", "space_group": "P6_3/mmc", "share_of_atoms": 0.609, "formation_energy_eV_per_atom": -0.063, "structure_is_by_analogy": true}, {"formula": "Nb5Mo4", "space_group": "P-3m1", "share_of_atoms": 0.234, "formation_energy_eV_per_atom": -0.125, "structure_is_by_analogy": true}, {"formula": "V3Mo2", "space_group": "R-3m", "share_of_atoms": 0.156, "formation_energy_eV_per_atom": -0.121, "structure_is_by_analogy": true}], "energy_above_that_mixture_meV_per_atom": -13}, "notes_on_the_results": {"notes": ["The relaxed crystal is itself among the listed phases, one from Alexandria.", "No lower state came from starting with parallel or opposed spins."]}, "run_times": {"relaxation_and_ground_state": ["The learned potential PET-OMat, first guess at the structure, which DFT may not use (6 atoms): 9 s on 4 vCPUs (AMD EPYC).", "r²SCAN single point, 10 runs: from 5 s (6 atoms, 7×7×7 k-mesh, light settings) to 21 s (12 atoms, 242 k-points, spin-polarised, light settings) on 4 vCPUs (AMD EPYC), summing to 97 s.", "r²SCAN single point, 3 runs (12 atoms, spin-polarised, light settings): from 16 s (216 k-points) to 23 s (256 k-points) on 16 vCPUs (AMD EPYC), summing to 56 s.", "r²SCAN relaxation (6 atoms, 432 k-points, 5 steps): 12 s on 4 vCPUs (AMD EPYC).", "r²SCAN single point with band energies (6 atoms, 8×8×8 k-mesh, bands at 247 k-points): 15 s on 4 vCPUs (AMD EPYC).", "Together these used 24 vCPU-minutes."]}}